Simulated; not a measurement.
{"formula": "Sr2TmTaO6", "space_group": "P2_1/c", "property": "lattice thermal conductivity", "of": {"temperature_K": 600}, "method": {"name": "the phonons' Boltzmann equation with three-phonon, four-phonon and isotope scattering, and wave-like tunnelling between branches, on forces from r²SCAN", "program": "Our DFT code, phono3py 4.13 and FourPhonon 1.3, with our own scripts for the force constants", "known_error": "In our test of r²SCAN near 300 K on 7 crystals with such strongly damped phonons, it was typically a factor of 1.4 from the measured value, and mostly too low."}, "notes": ["The conductivity is a mean over directions, for the perfect lattice as it is at 0 K, whether or not that survives to this temperature.", "The force constants were fitted to the forces in 70 randomly displaced supercells, with Born charges found by perturbation theory in our DFT code with r²SCAN.", "The strongest bonds set the cubic forces' share, which says little of a loosely held atom.", "The carriers' medians are weighted by the heat that each mode carries, and that of the free path needn't be the product of the other two. These medians follow whichever modes still carry the heat, so more scattering can raise them.", "Branches are counted from the lowest at each wavevector.", "The phonons' mesh has 405 wavevectors, and a listed mode's share of the heat is that of all its equivalent wavevectors together. The modes nearest Γ also stand for the longer waves that the mesh misses, so their shares, and those of the lowest frequencies, depend on the mesh. The four-phonon rates are sampled at random, so the lifetime and share of a mode that is scattered mostly that way can be far off.", "Tunnelling between branches is in the conductivity, and is left out of the shares of the heat and of the medians.", "The 4f levels of Tm, which scatter phonons and hold heat in a real crystal, are left out.", "Wavevectors q are in the reciprocal axes of the conventional cell.", "Our tests of these vibrations against measurement had no crystal with a partly filled 4f shell in the core.", "The values leave out spin–orbit coupling.", "The remaining notes are on the crystal's structure and ground state.", "Tm is calculated as trivalent, with its 4f electrons held in the core, so their moment and levels are left out. Its PAW file is pslibrary's, regenerated with an added f projector that was set by agreement with VASP.", "Tm's empty 4f level may really lie below the conduction band, and narrow the gap.", "The gap in r²SCAN is usually too narrow, unless a real 4f level lies inside it.", "The ground state's values with spin–orbit coupling are our DFT code's without it, plus the changes that VASP finds in r²SCAN, since our DFT code can't add it with our PAW files that hold 4f electrons in the core."], "caution": "Some of these results are doubtful; see the notes after them.", "values": {"conductivity_W_per_m_K": 2.0, "conductivity_by_axis_W_per_m_K": {"a": 2.0, "b": 1.9, "c": 2.0}, "principal_conductivities_W_per_m_K": [1.9, 2.0, 2.0], "isotopically_pure_conductivity_W_per_m_K": 2.0, "conductivity_in_100_nm_grains_W_per_m_K": 1.8, "conductivity_by_axis_within_one_100_nm_grain_W_per_m_K": {"a": 1.8, "b": 1.7, "c": 1.8}, "frequency_below_which_heat_is_carried_in_100_nm_grains_cm-1": {"50%": 67, "90%": 310}, "percent_of_heat_by_the_lowest_three_branches_in_100_nm_grains": 58, "lattice_thermal_diffusivity_mm2_per_s": 0.7, "isochoric_heat_capacity_MJ_per_m3_K": 2.83, "heat_carriers": {"median_free_path_nm": 8.5, "median_speed_km_per_s": 2.7, "median_lifetime_ps": 3.2, "percent_of_heat_capacity_that_carries_half_the_heat": 0.6}, "frequency_below_which_heat_is_carried_cm-1": {"50%": 60, "90%": 261}, "percent_of_heat_by_frequency_cm-1": {"0 to 50": 42, "50 to 100": 27, "100 to 150": 15, "150 to 200": 4, "200 to 250": 2, "250 to 300": 2, "300 to 350": 3, "350 to 400": 2, "over 400": 3}, "percent_of_heat_by_branch": {"1": 22, "2": 19, "3": 24, "4": 1, "5": 2, "6": 1, "7 to 60": 32}, "modes_that_carry_the_most_heat": [{"branch": 3, "at": "q = (1/9, 0, 0)", "equivalent_wavevectors": 2, "frequency_cm-1": 46, "speed_km_per_s": 5.6, "lifetime_ps": 9.9, "percent_of_heat": 3.4}, {"branch": 3, "at": "q = (1/9, 0, −1/5)", "equivalent_wavevectors": 2, "frequency_cm-1": 43, "speed_km_per_s": 5.7, "lifetime_ps": 9.9, "percent_of_heat": 3.3}, {"branch": 3, "at": "q = (0, 1/9, 1/5)", "equivalent_wavevectors": 4, "frequency_cm-1": 61, "speed_km_per_s": 5.6, "lifetime_ps": 5.5, "percent_of_heat": 3.1}, {"branch": 3, "at": "q = (0, 1/9, 0)", "equivalent_wavevectors": 2, "frequency_cm-1": 37, "speed_km_per_s": 5.6, "lifetime_ps": 11, "percent_of_heat": 3.1}, {"branch": 3, "at": "q = (1/9, 1/9, −1/5)", "equivalent_wavevectors": 4, "frequency_cm-1": 57, "speed_km_per_s": 5.5, "lifetime_ps": 5.1, "percent_of_heat": 2.7}, {"branch": 3, "at": "q = (0, 0, 1/5)", "equivalent_wavevectors": 2, "frequency_cm-1": 49, "speed_km_per_s": 5.8, "lifetime_ps": 6.8, "percent_of_heat": 2.6}, {"branch": 1, "at": "q = (0, 1/9, 0)", "equivalent_wavevectors": 2, "frequency_cm-1": 21, "speed_km_per_s": 3.3, "lifetime_ps": 25, "percent_of_heat": 2.5}, {"branch": 3, "at": "q = (1/9, 1/9, 0)", "equivalent_wavevectors": 4, "frequency_cm-1": 60, "speed_km_per_s": 5.5, "lifetime_ps": 3.9, "percent_of_heat": 2.1}], "heat_capacity_weighted_anharmonic_linewidth_percent_of_frequency": 6.7, "cubic_forces_at_classical_thermal_displacements_percent_of_harmonic": 21, "four_phonon_percent_of_heat_carrying_phonons_scattering": 18, "tunnelling_percent_of_conductivity": 34}, "structure": {"cell": {"a": 5.78, "b": 5.832, "c": 10.015, "beta": 125.1}, "sites": [["Sr", "4e", 0.2569, 0.0323, 0.7498], ["Tm", "2a", 0, 0, 0], ["Ta", "2d", 0.5, 0, 0.5], ["O", "4e", 0.188, 0.0195, 0.263], ["O", "4e", 0.2655, 0.7021, 0.0384], ["O", "4e", 0.3409, 0.2262, 0.0409]], "relaxed_in": "r²SCAN", "starting_structure": "a measured one from the Crystallography Open Database"}, "ground_state": {"method": "r²SCAN", "program": "our DFT code", "energy_above_hull_meV_per_atom": 0, "magnetic_order_without_4f_moments": "none"}, "notes_on_the_results": {"notes": ["The direction of the lowest principal value lies along b.", "The conductivity would be 16% higher without four-phonon scattering, and unchanged in the relaxation-time approximation.", "Our own correction for the longest sound waves, which phono3py's mesh samples poorly, gives 11% of the conductivity.", "The grains' walls are taken to scatter every phonon. The conductivity in grains includes 0.67 W/(m K) of tunnelling, which was calculated again with the walls' scattering added to the modes' widths. The values by axis within one grain include tunnelling.", "Tunnelling isn't calculated again for the mean values without four-phonon scattering and with one isotope of each element, but is held at 0.67 W/(m K).", "By the fitted force constants, the lowest optical mode at Γ is 84 cm⁻¹, with 32% of its kinetic energy on Ta, 28% on Tm, 27% on Sr and 14% on O; and the lowest mode of the waves that double the cell, at q = (0, 0, 1/2), is 59 cm⁻¹, with 30% of its kinetic energy on Tm, 30% on Sr, 27% on Ta and 13% on O. A mode can be low because its atoms are heavy, so these shares needn't show which atom is held most loosely.", "At 600 K its phonons are strongly damped. Heat then also shifts their frequencies, which is left out, and can change the value by a third or more.", "A separate calculation of its harmonic spectrum, by frozen waves, found no imaginary mode at its own wavevectors.", "The remaining notes are on the crystal's structure and ground state.", "Learned potentials relaxed some other structures of this formula and put them higher, and DFT didn't calculate them, so one may still be lower."]}, "run_times": {"this_property": ["Drawing of randomly displaced supercells: 2 s on 4 vCPUs (AMD EPYC).", "Our DFT code, r²SCAN single point, 74 runs: from 7 s (80 atoms, 3 k-points) to 38 s (100 atoms, 2×2×2 k-mesh) on 16 vCPUs (AMD EPYC), summing to 20 min.", "Our DFT code, r²SCAN DFPT permittivity and Born charges with their ground state (20 atoms, 36 k-points, 144-point k-mesh for the field's response in a reduced basis): 2.5 min on 16 vCPUs (AMD EPYC).", "phono3py and FourPhonon, phonon Boltzmann transport with three-phonon scattering and randomly sampled four-phonon processes, after a fit of force constants to given forces (20 atoms, 405 three-phonon q-points): 6.2 min on 16 vCPUs (AMD EPYC).", "Together these used 7.5 vCPU-hours."]}}